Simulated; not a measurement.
{"step": "CH2CCH2* + O* → CH2CCH* + OH*", "face": "Mo(111)", "about": "Part of a network of reactions for the thermal atomic layer deposition of Mo on itself. The slab was cut from the crystal at rev-vdW-DF2's lattice (a = 3.149 Å), and is 9.7 Å thick, with its lowest 50% of atoms held. In rev-vdW-DF2 its surface energy is 8% above that of the lowest face that was tried, (110). In rev-vdW-DF2's tests of this slab with Cl, CO and an adatom, a finer k-mesh than the energies' moved an energy of adsorption by up to 0.03 eV (1.5%), a wider cell (where the site was the same) by 0.010 eV (0.6%), and more held layers by 0.06 eV (3.7%), where the percentages are of those energies' mean size.", "method": "Plane-wave PAW DFT in our DFT code. rev-vdW-DF2 made the structures and vibrations, from starts that learned potentials proposed, and r²SCAN+rVV10, optB88-vdW and RPBE are single points on those structures. optB88-vdW is close kin to rev-vdW-DF2, so their agreement shows little, and RPBE has no dispersion, so it binds large fragments too weakly. A star marks what is adsorbed. Each fragment is alone in its cell on a clean face, where a film that grows is crowded and rough. Energies are electronic, with no zero-point energy unless they say so. The slab is Mo84, with its lowest 42 atoms held, in a cell of 1.20 nm² by 25 Å, with a dipole correction. Its k-mesh is 2×2 shifted for structures and 3×3 shifted for energies, which are extrapolated from a Gaussian smearing of 0.2 eV. Each energy had a search for lower electronic states. rev-vdW-DF2's also tested for a magnet, and the other methods have spin only where it found one. Wavenumbers are with the slab held still, so by the reduced mass the stretch of a bond to one of its atoms is too low, by up to about half where that atom is much the lighter. Reactants and products are each at their lowest found, and apart, from runs that aren't among those timed here. Atoms count as bonded within 1.22 times the sum of their covalent radii plus 0.1 Å, and hollows of different stacking aren't told apart.", "search": "The learned potential PET-MAD began 18 scans and 40 guesses with the bonds half made, and refined the lowest, which it also tried at 24 other places. Another learned potential climbed from 32 copies of the lowest tops. DFT tried 4 of the lowest paths, and a lower one may exist. Moves between sites and conformers are taken to be faster than the step. One calculator jumped between all these structures, which is the likely cause of any warning on its trajectory's energy.", "known_errors": ["Against 15 barriers of small molecules on Ru, Rh, Ir and NiAl, derived from measurements (three are those of functionals that match molecular beams, one of them RPBE), the mean absolute error was 0.41 eV (46% of the mean size) in rev-vdW-DF2, 0.50 (55%) in r²SCAN+rVV10, 0.35 (39%) in optB88-vdW and 0.16 (18%) in RPBE. On average rev-vdW-DF2 put the 7 from the gas 0.56 eV (77%) too low, the 5 splittings on the surface 0.29 eV (31%) too low and the 3 recombinations 0.28 eV (22%) too high. In rev-vdW-DF2, 29 differences between them of over 0.2 eV (0.87 on average) were 58% off, and 86% had the right sign. So rev-vdW-DF2 missed our pass mark (0.2 eV and 25%, with differences under 50% off and 85% right in sign). RPBE met it. Trends between faces are barely tested. No measured case had a halogen, a precursor or a large ligand, or was on Mo or a silicide.", "A random 162 steps were searched again on PET-MAD alone, about three times as hard and from another seed. In rev-vdW-DF2 its top was over 0.1 eV lower (about 14% of a typical barrier) in 24, and that much higher in 11. Only 10 of the lower ones were converged saddles that lead to the products, and those were at most 0.5 eV lower.", "As a test of the program alone, VASP made r²SCAN+rVV10 single points on the same structures for 1099 steps of smaller fragments without spin. Its barriers differed from our DFT code's by a mean 0.004 eV (0.6% of their mean size), and by at most 0.03."], "outcome": "The top is a saddle that was converged on DFT's forces, with a negative curvature along its mode. DFT relaxations from its two sides gave the structures before and after it. Those could stop at 0.05 eV/Å, so either may be a shelf and no true minimum.", "top_above_the_reactants_eV": {"rev-vdW-DF2": 1.04, "r²SCAN+rVV10": 1.08, "optB88-vdW": 1.07, "RPBE": 0.89, "range": "0.19 eV, 19% of their mean size (0.04 eV without RPBE)"}, "reaction_energy_eV": {"rev-vdW-DF2": -0.17, "r²SCAN+rVV10": -0.26, "optB88-vdW": -0.03, "RPBE": -0.16, "range": "0.23 eV, 148% of their mean size (0.23 eV without RPBE)", "signs": "too near zero to tell"}, "rates": {"about": "By transition-state theory, at kT/h over the highest in free energy of the top and the two sides, with no tunnelling, diffusion or count of equivalent paths. Where two fragments meet, a constant is per site, and is to be multiplied by both coverages. The adsorbate's atoms vibrate harmonically on a rigid slab, with imaginary modes and those under 50 cm⁻¹ raised to that, which understates the entropy of what is loosely bound.", "°C": [200, 300, 400], "forward": {"rev-vdW-DF2_zero_point_change_to_the_top_eV": -0.14, "rev-vdW-DF2_prefactor_over_the_top_at_300_°C_per_s": "4.6e+12", "log10_rate_constant_per_s": {"rev-vdW-DF2": [3.0, 4.8, 6.0], "r²SCAN+rVV10": [2.6, 4.4, 5.7], "optB88-vdW": [2.8, 4.5, 5.8], "RPBE": [4.6, 6.1, 7.1], "range": [2.0, 1.7, 1.4], "range_without_RPBE": [0.4, 0.4, 0.3]}}, "backward": {"rev-vdW-DF2_zero_point_change_to_the_top_eV": -0.11, "rev-vdW-DF2_prefactor_over_the_top_at_300_°C_per_s": "3.5e+12", "log10_rate_constant_per_s": {"rev-vdW-DF2": [0.8, 2.9, 4.3], "r²SCAN+rVV10": [-0.5, 1.8, 3.4], "optB88-vdW": [2.0, 3.9, 5.2], "RPBE": [2.5, 4.2, 5.5], "range": [3.0, 2.4, 2.1], "range_without_RPBE": [2.5, 2.1, 1.8]}}}, "in_rev-vdW-DF2": {"apart": {"CH2CCH2*": "C to 2 Mo; C to 3 Mo; C to 1 Mo", "O*": "O to 4 Mo", "CH2CCH*": "C to 4 Mo (×2); C to 1 Mo", "OH*": "O to 2 Mo"}, "along_the_path": {"before": {"eV_against_the_top_on_the_structures_mesh": -0.87, "parting_C1–H3_Å": 1.1, "forming_H3–O8_Å": 2.25, "bonded": "C to 1 Mo; C to 3 Mo; C to 2 Mo; O to 2 Mo"}, "top": {"eV_against_the_top_on_the_structures_mesh": 0.0, "parting_C1–H3_Å": 1.52, "forming_H3–O8_Å": 1.16, "bonded": "C to 1 Mo; C to 2 Mo (×2); O to 2 Mo"}, "after": {"eV_against_the_top_on_the_structures_mesh": -0.17, "parting_C1–H3_Å": 2.35, "forming_H3–O8_Å": 0.99, "bonded": "C to 1 Mo; C to 2 Mo (×2); O to 2 Mo"}}, "at_the_top": {"bonds_to_the_slab_Å": {"C1–Mo(s)": [2.14], "C4–Mo(s)": [2.1, 2.35], "C5–Mo(s)": [2.33, 2.35], "O8–Mo(s)": [2.0, 2.12]}, "own_bonds_Å": {"C1–H2": 1.1, "C1–C4": 1.38, "C4–C5": 1.5, "C5–H6": 1.11, "C5–H7": 1.1, "H3–O8": 1.16}, "bader_charge_e": -1.85, "bader_charges_e": {"C1": -0.43, "H2": 0.04, "H3": 0.47, "C4": -0.47, "C5": -0.38, "H6": 0.01, "H7": 0.02, "O8": -1.11}, "work_function_eV": {"clean": 4.27, "with_it": 4.25}, "d_band_centre_of_the_bonded_atoms_when_clean_eV": -0.14, "largest_move_of_a_slab_atom_Å": 0.15, "wavenumbers_cm-1": "1032i 153 198 246 294 329 354 431 444 504 562 578 675 809 889 999 1021 1103 1208 1339 1364 2828 2939 2974", "structure_Å": "C1 0.00 0.00 1.95; H2 -0.08 0.33 3.00; H3 1.46 -0.23 1.59; C4 -1.05 -0.63 1.31; C5 -2.53 -0.63 1.58; H6 -2.85 0.29 2.09; H7 -2.90 -1.54 2.09; O8 2.56 -0.34 1.25; Mo(s) -0.05 1.14 0.14; Mo(s) -1.77 -0.82 -0.65; Mo(s) -4.27 -0.35 0.06; Mo(s) 2.45 0.63 -0.63; Mo(s) 3.26 -1.80 0.08"}}, "run_times": ["a search for a fragment's poses with the learned potential PET-MAD (91 atoms): 392 s on 16 vCPUs (AMD EPYC).", "a search for a step's saddles with the learned potential PET-MAD (92 atoms): 1,187 s on 16 vCPUs (AMD EPYC).", "rev-vdW-DF2 search for a saddle and its ends in our DFT code, with the learned potential PET-MAD choosing the steps, 2 runs (92 atoms): 872 to 875 s each on 16 vCPUs (AMD EPYC, Intel Xeon).", "rev-vdW-DF2 relaxation of a slab in our DFT code (84 atoms): 71 s on 16 vCPUs (Intel Xeon).", "rev-vdW-DF2 single point on a slab in our DFT code, with a search for lower electronic states, 3 runs (84 to 92 atoms): 55 to 929 s each on 16 vCPUs (AMD EPYC, Intel Xeon).", "r²SCAN+rVV10 single point on a slab in our DFT code, with a search for lower electronic states, 2 runs (84 to 92 atoms): 183 to 359 s each on 16 vCPUs (AMD EPYC).", "optB88-vdW single point on a slab in our DFT code, with a search for lower electronic states, 2 runs (84 to 92 atoms): 81 to 96 s each on 16 vCPUs (Intel Xeon).", "RPBE single point on a slab in our DFT code, with a search for lower electronic states, 2 runs (84 to 92 atoms): 104 to 168 s each on 16 vCPUs (Intel Xeon).", "searches for saddles and their ends with a learned potential, and not DFT (92 atoms): 15 s on one shared H100.", "rev-vdW-DF2 force constants of an adsorbate by finite differences in our DFT code, 2 runs (92 atoms): 782 to 1,674 s each on 16 vCPUs (Intel Xeon)."]}